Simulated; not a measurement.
{"compound": "Fe(C17H29)(C13H19)", "formula": "C30H48Fe", "g_per_mol": 464.6, "ligands_with_charges_guessed_from_their_bond_lengths": {"C17H29": "CC(C)(C)c1cc(C(C)(C)C)[c-](C(C)(C)C)c1, bound by 5 C", "C13H19": "C=C(C)[CH-]C1=CCC2CC1C2(C)C, bound by 5 C"}, "crystal": "The start is a measured structure (at 100 K, Fecker et al., 2013, doi:10.1021/om301189g; COD 4080019). As it's used here, it's in P2_12_12_1 and is made of molecules, with 4 C30H48Fe in a primitive cell.", "method": "Plane-wave PAW DFT in VASP 6.6.1, at 520 eV, without spin–orbit coupling. rev-vdW-DF2 relaxed the crystal, with its cell and in its starting symmetry unless a mode at Γ proved clearly unstable, and the free molecule. r²SCAN-D4, r²SCAN+rVV10 and, in all but the dearest crystals, PBE0-D4 are single points on those structures. The compound is taken to stay this crystal and to evaporate whole: melting, other crystal forms, the loss of a ligand and decomposition weren't calculated, so a value doesn't show that it can be sublimed. Each molecule is in a cube that keeps it over 9 Å from its images, with a dipole correction. The crystal's k-mesh is 2×1×1 for its energies, in a primitive cell of 9.5×14.8×18.2 Å, and repeats over at least 10.5 Å for its relaxation. PBE0's exact exchange is cut off at 7 Å in both phases. No larger or smaller molecule was tried in the vapour. Its vibrations weren't calculated, so it has no vapour pressure, and the crystal's stability is untested.", "known_errors": ["In a check against measurements, rev-vdW-DF2 met our marks for enthalpies and temperatures, but missed our mark for changes between like compounds. They're mostly halides, carbonyls, cyclopentadienyls and β-diketonates, with no amide or alkoxide. Some vibrations, single points and gases' shapes were redone after its first scores.", "On 69 measured crystals the enthalpy's mean error was 13% in rev-vdW-DF2, 13% in r²SCAN-D4, 19% in r²SCAN+rVV10 and 11% in PBE0-D4, with biases of +8%, +3%, +17% and +3%. Part of that is the measurements', as two of one compound differ by 13% on average, in the 39 that have several. In rev-vdW-DF2 the change between 92 like pairs was off by 14 kJ/mol (81% of its mean size), with the right sign in 40 of the 53 changes of 10 kJ/mol or more.", "On 29, the kelvins at which a measured pressure is reached were off by 8%, 12%, 8% and 12%, in that order of methods, and the pressures by a mean 1.0, 1.6, 1.0 and 1.7 powers of ten. For the 16 metal-organics, hypothetical packings included, log10 of the calculated pressure over the measured one averaged +1.2, +1.9, +0.1 and +2.4, and 9 M(acac)3's entropies of sublimation were 12 to 20% too high, which r²SCAN+rVV10's high enthalpies offset.", "Hypothetical packings were off by 24% in 25 enthalpies and 15% in 6 temperatures, in rev-vdW-DF2. The worst temperature, ZrBr4's, was off by -44%.", "A second DFT program, our DFT code, repeated 44 early crystals' static energies on the same structures. It differed by a mean 1.5% in r²SCAN+rVV10, but was always lower in rev-vdW-DF2: by 4 to 7% for compounds with carbon, and by up to 18% for halides.", "In small crystals, 680 eV (six tested) or finer grids (five) moved the static energies by 0.6% at most. Another 3 Å on the least vacuum and the mesh's least repeat (eleven) moved them by up to 0.3%, or 2% in SbI3. A larger cell for the vibrations moved six crystals' entropies by up to 1.6%, and their lowest optical modes by up to 7%, but in 39 whose first cell had forces of over 0.04 eV/Å it moved the entropy by up to 6%, and in 17 of those a low mode by 10 to 58%. ", "For a random 30 early molecules of over 35 atoms, a longer search of the gas's shapes, from another seed, gained at most 0.6 kJ/mol (0.3% of the static energy). "], "spin": {"net_unpaired_electrons": "0", "about": "No other spin of the crystal's own molecule was calculated."}, "sublimation": [{"change": "Fe(C17H29)(C13H19), crystal → Fe(C17H29)(C13H19), gas", "static_energy_kJ_per_mol": {"rev-vdW-DF2": 141.6, "r²SCAN-D4": 118.6, "r²SCAN+rVV10": 144.0, "PBE0-D4": 111.2, "range": "32.8 kJ/mol, 25% of their mean size"}, "enthalpy_at_298_K_kJ_per_mol_guessed_as_2RT_less": {"rev-vdW-DF2": 136.6, "r²SCAN-D4": 113.6, "r²SCAN+rVV10": 139.0, "PBE0-D4": 106.3, "range": "32.7 kJ/mol, 26% of their mean size"}}], "parts_of_the_first_static_energy_kJ_per_mol": {"parting_the_rigid_molecules_in_rev-vdW-DF2": 144.5, "their_relaxing_in_the_gas_in_rev-vdW-DF2": -2.9, "the_D4_term_of_r²SCAN-D4": 92.2, "the_D4_term_of_PBE0-D4": 138.2}, "in_rev-vdW-DF2": {"mean_bonds_Å": {"measured": {"Fe–C": 2.114}, "relaxed_crystal": {"Fe–C": 2.096}, "gas": {"Fe–C": 2.096}}, "crystal": {"density_g_per_cm3": 1.201, "short_contacts_between_molecules_Å": {"H···H": 2.08, "C···H": 2.71, "C···C": 3.46}, "space_group": "P2_12_12_1", "hall_symbol": "P 2ac 2ab", "cell_Å_and_degrees": [9.536, 14.782, 18.226, 90.0, 90.0, 90.0], "fractional_sites": "Fe 0.2737 0.3520 0.2401; C 0.0669 0.2164 0.4624; C 0.2610 0.1123 0.4949; C 0.7372 0.3286 0.1885; C 0.6379 0.2679 0.3059; C 0.6562 0.4344 0.2868; C 0.2621 0.5594 0.1009; C 0.0923 0.4483 0.0521; C 0.3413 0.4536 0.0053; C 0.0510 0.2307 0.1130; C 0.2281 0.2279 0.0105; C 0.2559 0.1272 0.1160; C 0.2904 0.5505 0.3112; C 0.3381 0.1378 0.3441; C 0.0923 0.1608 0.3027; C 0.1836 0.1120 0.3595; C 0.3095 0.2245 0.3896; C 0.1955 0.1676 0.4326; C 0.6260 0.3438 0.2489; C 0.2467 0.4609 0.0741; C 0.2080 0.2233 0.0945; C 0.1103 0.4431 0.2543; C 0.1242 0.2624 0.2977; C 0.2734 0.3870 0.3499; C 0.4187 0.4201 0.1772; C 0.4091 0.2671 0.1844; C 0.2210 0.4590 0.3057; C 0.2335 0.2946 0.3439; C 0.4850 0.3439 0.2101; C 0.3061 0.3923 0.1295; C 0.2976 0.2941 0.1350; H 0.9936 0.1672 0.4869; H 0.0096 0.2551 0.4205; H 0.0982 0.2642 0.5061; H 0.2873 0.1566 0.5417; H 0.3575 0.0767 0.4787; H 0.1859 0.0610 0.5148; H 0.7208 0.2633 0.1605; H 0.8436 0.3286 0.2122; H 0.7319 0.3825 0.1467; H 0.5679 0.2805 0.3527; H 0.7465 0.2639 0.3267; H 0.6109 0.2017 0.2824; H 0.6549 0.4911 0.2476; H 0.7610 0.4328 0.3124; H 0.5789 0.4483 0.3302; H 0.2027 0.5729 0.1513; H 0.2216 0.6052 0.0580; H 0.3722 0.5783 0.1103; H 0.0733 0.3852 0.0219; H 0.0606 0.5044 0.0158; H 0.0233 0.4492 0.1005; H 0.4523 0.4634 0.0206; H 0.3131 0.5065 0.9652; H 0.3320 0.3874 0.9786; H 0.0080 0.2976 0.1003; H 0.0332 0.2186 0.1716; H 0.9921 0.1798 0.0814; H 0.3402 0.2253 0.9960; H 0.1761 0.1690 0.9850; H 0.1824 0.2886 0.9854; H 0.1868 0.0771 0.0895; H 0.2508 0.1157 0.1755; H 0.3642 0.1137 0.0976; H 0.2925 0.5846 0.2577; H 0.3985 0.5467 0.3325; H 0.2291 0.5942 0.3485; H 0.3683 0.1474 0.2867; H 0.4132 0.0925 0.3713; H 0.1022 0.1254 0.2496; H 0.9804 0.1540 0.3178; H 0.1561 0.0397 0.3641; H 0.3954 0.2540 0.4218; H 0.0122 0.4111 0.2710; H 0.0922 0.4980 0.2152; H 0.0283 0.3014 0.2919; H 0.3649 0.4016 0.3845; H 0.4492 0.4900 0.1867; H 0.4352 0.1974 0.1974"}, "gas": {"Fe(C17H29)(C13H19)": {"search": "The learned potential OrbMol-v2 relaxed 32 shaken starts, with any groups turned, and no other isomer tried. DFT relaxed the shape that it has in the crystal's start, and the potential's lowest. They ended within 0.3 kJ/mol.", "ligand_atoms_at_bonding_distance": "Fe has 10 C", "dipole_D": 1.02, "structure_Å": "Fe 0.318 -0.145 0.441; C 4.002 1.669 -2.315; C 2.781 3.568 -3.342; C -3.445 2.178 1.456; C -1.773 3.159 -0.128; C -1.196 2.899 2.290; C -0.602 -2.368 3.603; C -0.455 -3.940 1.704; C -2.677 -2.988 2.434; C -0.228 -3.116 -1.614; C -2.681 -3.269 -1.040; C -1.893 -1.563 -2.613; C 1.813 0.560 3.200; C 0.464 2.051 -2.602; C 1.619 -0.138 -2.824; C 1.578 1.297 -3.366; C 1.525 2.291 -1.493; C 2.617 2.218 -2.639; C -1.942 2.265 1.106; C -1.175 -2.678 2.203; C -1.505 -2.306 -1.316; C 1.881 -1.187 1.317; C 1.699 -0.193 -1.292; C 1.833 1.227 0.779; C -1.193 -0.136 1.842; C -1.551 0.122 -0.382; C 1.868 0.178 1.740; C 1.687 1.062 -0.625; C -1.483 0.841 0.846; C -1.129 -1.455 1.268; C -1.331 -1.295 -0.167; H 4.585 1.546 -3.244; H 3.973 0.701 -1.799; H 4.553 2.375 -1.672; H 3.332 4.271 -2.696; H 1.825 4.038 -3.610; H 3.364 3.443 -4.270; H -4.014 1.729 0.627; H -3.853 3.184 1.652; H -3.605 1.559 2.353; H -0.715 3.250 -0.411; H -2.161 4.168 0.085; H -2.329 2.766 -0.994; H -1.303 2.301 3.208; H -1.604 3.902 2.497; H -0.124 3.004 2.070; H 0.468 -2.125 3.576; H -0.723 -3.260 4.236; H -1.135 -1.545 4.101; H -0.921 -4.371 0.811; H -0.488 -4.711 2.491; H 0.601 -3.733 1.474; H -3.178 -2.117 2.886; H -2.779 -3.840 3.127; H -3.204 -3.234 1.506; H 0.148 -3.646 -0.733; H 0.573 -2.452 -1.962; H -0.435 -3.860 -2.402; H -3.590 -2.709 -0.768; H -2.900 -3.847 -1.953; H -2.468 -3.989 -0.242; H -1.963 -2.291 -3.437; H -1.152 -0.806 -2.899; H -2.873 -1.070 -2.516; H 1.316 -0.211 3.804; H 1.299 1.519 3.365; H 2.843 0.659 3.588; H -0.417 1.468 -2.317; H 0.143 2.981 -3.090; H 0.756 -0.693 -3.228; H 2.510 -0.660 -3.222; H 1.575 1.315 -4.469; H 1.475 3.219 -0.899; H 2.609 -1.554 0.592; H 1.702 -1.915 2.112; H 2.376 -0.974 -0.963; H 1.744 2.251 1.158; H -1.050 0.083 2.896; H -1.785 0.566 -1.343"}}}, "run_times": ["r²SCAN single point on a molecule, to choose its spin, in VASP (79 atoms): 66 s on 32 vCPUs (AMD EPYC).", "rev-vdW-DF2 relaxation of a crystal and its cell in VASP (316 atoms): 4,802 s on 32 vCPUs (Intel Xeon).", "single points on a crystal, up to r²SCAN+rVV10, in VASP (316 atoms): 1,002 s on 32 vCPUs (AMD EPYC).", "single points on a crystal, up to PBE0, in VASP (316 atoms): 4,561 s on 32 vCPUs (AMD EPYC).", "rev-vdW-DF2 single point on a molecule in its crystal's shape, in VASP (79 atoms): 407 s on 32 vCPUs (Intel Xeon).", "a search of a molecule's shapes, with the learned potential OrbMol-v2 (79 atoms): 461 s on 8 vCPUs (AMD EPYC).", "rev-vdW-DF2 relaxation of a molecule in VASP, 2 runs (79 atoms): 687 to 913 s each on 32 vCPUs (AMD EPYC).", "single points on a molecule, up to r²SCAN+rVV10, in VASP (79 atoms): 892 s on 32 vCPUs (AMD EPYC).", "single points on a molecule, up to PBE0, in VASP (79 atoms): 640 s on 32 vCPUs (Intel Xeon)."]}